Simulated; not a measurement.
{"material": "amorphous Sb₃₃Ge₁₃Te₅₄", "family": "selector and phase-change alloys", "design": {"base": "Te", "second": "Ge", "second_percent": 13, "third": "Sb", "third_percent": 33, "fourth": null, "fourth_percent": 0}, "nominal_atomic_percent": {"Ge": 13.0, "Sb": 33.0, "Te": 54.0}, "method": "One cell of this glass, which learned potentials quenched from the melt and DFT then relaxed. One cell's values scatter about the glass's. The melts were cooled under a load, which was chosen to bring six trial glasses near their measured densities. So fast a quench leaves more disorder than a real glass has, and the composition may really crystallise or unmix. VASP then calculated the cells in r²SCAN+rVV10 at one k-point, without spin. A cell counts as relaxed if no force is over 0.15 eV/Å. A learned potential proposes how the ions follow a strain or a field, and directions in which it slides are pinned. That can leave one cell's modulus a fifth too high. The moduli are Voigt's averages, an upper bound. Neighbours are counted within 0.4 Å of the sum of their covalent radii but not across four-membered rings, and their means are over the atoms. The mean bond length averages each kind of bond's median. The formation energy is from the elements' crystals and molecules, whose runs had their own cutoff and k-meshes, with no correction. The electrons' responses are plain r²SCAN's. The spectrum is of independent electrons on a finer mesh, with the empty bands raised by HSE06's shift. Tauc's line is fitted where α is 100,000 to 400,000 per cm. The index is at 1550 nm, from that spectrum alone. The index leaves out the defects' absorption, below the Tauc gap or under 0.25 eV in r²SCAN. A nearly gapless cell's index can be a fifth from the others'.", "check_against_measurements": {"summary": "Against measurements on chalcogenide films and glasses, this method's mean error, and its root-mean-square error in a change, were: density 3% low and 4% (32 cases, and 1 with no value); Young's modulus 14% low and 20% (32 cases); index 7% high and 11% (18 cases); dielectric constant κ 4% high and 24% (8 cases, and 2 with no value); Tauc gap 22% low and 29% (27 cases). Over amorphous materials of all sorts, they were 1% high and 2% for 50 bond lengths, and 1% high and 13% for 53 coordination numbers. Between like materials the Tauc gap did no better than predicting no change. There were too few cases to judge dielectric constant κ. No formation energy or thermal conductivity was compared.", "properties": {"density": {"bar": "met", "least_change_taken_as_resolved": "10%"}, "Young's modulus": {"bar": "missed, with an error in a change of 20%, against a bar of 13% and 44% for predicting no change", "least_change_taken_as_resolved": "22%"}, "refractive index": {"bar": "missed, with an error in a change of 11%, against a bar of 3.5% and 22% for predicting no change", "least_change_taken_as_resolved": "13%"}, "mean bond length": {"bar": "missed, with an error in a change of 2.7% among films, against a bar of 2% and 22% for predicting no change", "least_change_taken_as_resolved": "4%"}, "mean coordination number": {"bar": "missed, with an error in a change of 13% (15% among films), against a bar of 10% and 69% for predicting no change", "least_change_taken_as_resolved": "17%"}}, "failed": {"Tauc gap, between like materials": "an error in a change of 29%, against a bar of 9% and 24% for predicting no change"}}, "atoms_in_the_cell": {"Ge": 13, "Sb": 32, "Te": 53}, "density_g_per_cm3": 5.851, "youngs_modulus_gpa": 24.095, "mean_coordination": 2.776, "mean_bond_length_angstrom": 2.856, "formation_energy_ev_per_atom": 0.02, "bulk_modulus_gpa": 20.482, "shear_modulus_gpa": 9.24, "failures": [], "structure_from_the_learned_potential": {"cubic_cell_side_angstrom": 14.717, "positions_angstrom": {"Ge": [[7.77, 2.142, 13.047], [7.563, 2.962, 2.46], [5.843, 0.329, 13.091], [12.593, 6.753, 1.28], [1.465, 8.296, 0.831], [7.979, 14.565, 9.822], [3.349, 6.758, 0.053], [13.596, 8.841, 4.609], [14.0, 13.063, 5.86], [3.129, 13.488, 6.276], [10.584, 13.616, 7.1], [4.803, 5.724, 1.767], [5.969, 9.92, 3.461]], "Sb": [[13.994, 5.865, 9.947], [11.737, 5.335, 6.101], [9.331, 7.21, 10.484], [1.116, 2.231, 7.77], [3.774, 2.068, 2.944], [13.144, 11.913, 8.506], [1.844, 9.419, 7.722], [0.351, 14.697, 11.328], [9.15, 13.189, 4.669], [3.028, 5.945, 7.61], [6.711, 12.588, 6.545], [5.788, 5.06, 11.647], [7.698, 8.177, 14.176], [2.382, 11.717, 12.651], [8.52, 5.011, 3.973], [10.216, 11.005, 11.93], [6.279, 9.848, 7.495], [13.385, 11.348, 13.865], [12.325, 2.324, 2.224], [9.925, 9.766, 2.033], [3.12, 4.133, 11.025], [11.382, 12.359, 2.718], [3.928, 13.492, 10.093], [11.812, 1.871, 9.276], [6.996, 13.869, 2.511], [11.347, 9.63, 8.179], [12.41, 3.695, 13.172], [1.134, 12.279, 2.436], [9.012, 13.072, 13.616], [8.061, 4.793, 8.022], [0.255, 5.58, 2.003], [4.713, 11.196, 14.297]], "Te": [[11.321, 4.676, 9.191], [13.496, 8.004, 7.197], [2.294, 6.819, 10.246], [1.119, 9.221, 13.014], [8.967, 12.19, 8.777], [12.069, 11.199, 5.345], [8.966, 1.089, 1.305], [9.362, 6.945, 6.623], [6.939, 2.767, 10.53], [3.435, 4.751, 3.813], [12.02, 8.39, 10.678], [11.135, 9.316, 14.088], [1.371, 11.218, 5.464], [6.251, 1.406, 4.237], [5.353, 0.03, 7.94], [4.856, 12.545, 4.264], [14.211, 2.256, 0.039], [14.581, 2.81, 10.601], [13.12, 1.47, 6.825], [11.006, 4.59, 0.94], [14.07, 3.693, 3.916], [6.866, 7.259, 2.29], [2.544, 4.47, 13.847], [13.694, 14.19, 3.226], [10.346, 3.073, 4.918], [8.992, 5.815, 12.881], [11.675, 13.57, 14.712], [12.552, 13.379, 10.87], [5.714, 3.516, 0.64], [4.013, 3.352, 8.074], [4.98, 8.102, 13.153], [13.708, 6.142, 12.869], [3.278, 10.033, 1.827], [11.545, 7.258, 3.712], [8.534, 10.405, 4.832], [0.933, 13.398, 14.429], [1.379, 13.96, 8.746], [6.353, 4.496, 5.789], [13.867, 10.341, 1.792], [7.703, 11.077, 0.888], [3.575, 1.09, 11.911], [4.109, 10.433, 9.24], [0.388, 10.428, 9.886], [4.713, 8.648, 5.551], [6.221, 6.605, 9.302], [4.69, 14.086, 0.623], [9.254, 1.248, 7.799], [9.704, 0.641, 11.905], [0.464, 4.937, 6.969], [7.858, 9.547, 11.394], [1.973, 0.923, 5.053], [1.175, 7.41, 3.95], [6.364, 12.753, 11.865]]}}, "structure_relaxed_by_dft": {"cubic_cell_side_angstrom": 14.878, "positions_angstrom": {"Ge": [[8.05, 2.139, 13.164], [7.573, 3.007, 2.45], [6.009, 0.32, 13.285], [12.589, 6.902, 1.332], [1.554, 8.438, 0.945], [8.13, 14.728, 9.885], [3.32, 6.834, 14.816], [13.77, 9.025, 4.594], [14.2, 13.237, 6.078], [3.2, 13.644, 6.336], [10.733, 13.798, 7.144], [4.774, 5.715, 1.617], [6.062, 10.129, 3.506]], "Sb": [[13.893, 5.787, 10.06], [11.852, 5.431, 6.008], [9.442, 7.237, 10.687], [1.098, 2.273, 7.832], [3.763, 2.045, 2.79], [13.599, 11.707, 8.585], [2.185, 9.537, 7.748], [0.246, 14.794, 11.333], [9.121, 13.461, 4.85], [2.943, 6.004, 7.774], [6.878, 12.677, 6.742], [5.845, 5.043, 11.781], [7.657, 8.236, 14.304], [2.295, 11.949, 12.872], [8.527, 5.144, 3.885], [10.347, 11.202, 11.996], [6.503, 9.825, 7.496], [13.478, 11.578, 14.147], [12.362, 2.365, 2.371], [10.038, 10.073, 2.094], [3.168, 4.122, 11.148], [11.43, 12.639, 2.968], [4.018, 13.657, 10.335], [11.923, 1.816, 9.206], [7.106, 14.062, 2.604], [11.591, 9.608, 8.32], [12.377, 3.656, 13.447], [1.072, 12.478, 2.491], [9.136, 13.268, 13.7], [8.007, 4.856, 7.921], [0.083, 5.608, 1.972], [4.756, 11.325, 14.388]], "Te": [[11.298, 4.584, 9.317], [13.707, 8.116, 7.157], [2.204, 6.745, 10.459], [1.017, 9.476, 13.329], [9.125, 12.329, 8.834], [12.21, 11.426, 5.513], [9.065, 1.123, 1.407], [9.452, 7.0, 6.705], [7.111, 2.767, 10.71], [3.355, 4.701, 3.646], [12.262, 8.334, 10.808], [11.298, 9.576, 14.186], [1.438, 11.365, 5.636], [6.218, 1.48, 4.225], [5.527, 14.83, 8.12], [4.996, 12.673, 4.419], [14.263, 2.279, 0.153], [14.79, 2.74, 10.599], [13.264, 1.555, 6.747], [11.081, 4.631, 1.035], [14.115, 3.835, 3.993], [6.825, 7.316, 2.158], [2.468, 4.509, 13.957], [13.84, 14.394, 3.375], [10.332, 3.201, 4.943], [9.073, 5.946, 13.163], [11.671, 13.767, 0.199], [12.719, 13.359, 10.734], [5.725, 3.445, 0.58], [4.024, 3.447, 8.135], [5.009, 8.139, 13.179], [13.739, 6.018, 12.986], [3.366, 10.26, 1.839], [11.63, 7.418, 3.815], [8.68, 10.583, 4.811], [0.999, 13.666, 14.754], [1.47, 14.098, 8.893], [6.312, 4.716, 5.667], [13.95, 10.533, 1.883], [7.838, 11.302, 0.912], [3.677, 0.998, 12.146], [4.384, 10.522, 9.277], [0.663, 10.291, 10.013], [4.863, 8.73, 5.562], [6.371, 6.676, 9.493], [4.812, 14.129, 0.6], [9.341, 1.293, 7.849], [9.984, 0.593, 11.952], [0.417, 4.957, 7.095], [8.027, 9.641, 11.445], [2.097, 0.883, 5.037], [1.078, 7.412, 3.94], [6.505, 12.93, 11.96]]}}, "run_times": ["melt and quench on a learned NEP in LAMMPS, and an anneal on PET-MAD-S 1.6, 6 runs (98 to 102 atoms): 1,151 to 1,814 s each on 4 vCPUs (AMD EPYC).", "r²SCAN+rVV10 relaxation in VASP, 6 runs (98 to 102 atoms): 567 to 1,779 s each on 16 vCPUs (AMD EPYC).", "r²SCAN response to a field in VASP (98 atoms): 1,679 s on 16 vCPUs (Intel Xeon).", "r²SCAN+rVV10 force constants in VASP (98 atoms): 717 s on 16 vCPUs (AMD EPYC).", "r²SCAN+rVV10 elastic constants in VASP, 6 runs (98 to 102 atoms): 760 to 1,480 s each on 16 vCPUs (AMD EPYC, Intel Xeon).", "HSE06 levels in VASP, 4 runs (98 to 102 atoms): 159 to 310 s each on 16 vCPUs (AMD EPYC).", "r²SCAN optical spectrum in VASP, 4 runs (98 to 102 atoms): 384 to 1,042 s each on 16 vCPUs (AMD EPYC, Intel Xeon).", "r²SCAN response to a field in VASP, with no result, 3 runs: 77 to 12,825 s each on 16 vCPUs (AMD EPYC)."]}